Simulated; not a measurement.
{"formula": "CaY2In", "space_group": "P4/mmm", "property": "electric field gradients and quadrupole couplings", "method": {"name": "r²SCAN", "program": "dft", "known_error": "In our tests on 74 crystals, none a known magnet or with a U, 83 quadrupole couplings lay typically 10% from the measured ones, but small ones can be far off, and in four salts with nearly degenerate d orbitals Fe's Mössbauer splittings were mostly 1.6 to 3 times too large."}, "notes": ["The gradients are for atoms at rest. Vzz is the tensor's principal value of largest size. A coupling is the size of eQVzz/h, for the isotope's tabulated quadrupole moment Q (Stone, IAEA, INDC(NDS)-0833, 2021).", "Spin–orbit coupling is left out, which can move the gradients at and beside In. In our tests it moved some heavy elements' by next to nothing, and Bi's in Bi₂Se₃ by over half.", "The gradients are those of the magnetic state, whose order, uneven filling of the orbitals or slight distortion can give a site a gradient or an asymmetry that the structure's symmetry forbids. Where it makes a site's atoms differ, the largest is given. An NQR line leaves out the hyperfine field of that order, which would split it."], "caution": "Some of these results are doubtful; see the notes after them.", "values": {"sites": {"Ca": {"Vzz_1e21_V_per_m2": 0.59, "asymmetry": 0.0, "isotope": "43Ca", "quadrupole_coupling_size_MHz": 0.581, "highest_NQR_line_MHz": 0.124}, "Y": {"Vzz_1e21_V_per_m2": -3.43, "asymmetry": 0.24}, "In": {"Vzz_1e21_V_per_m2": -2.56, "asymmetry": 0.0, "Vzz_axis": "along c", "isotope": "115In", "quadrupole_coupling_size_MHz": 47.8, "highest_NQR_line_MHz": 7.97}}}, "structure": {"cell": {"a": 4.979, "c": 4.796}, "sites": [["Ca", "1a", 0, 0, 0], ["Y", "2e", 0, 0.5, 0.5], ["In", "1c", 0.5, 0.5, 0]], "relaxed_in": "r²SCAN", "starting_structure": "a calculated one from the Alexandria database"}, "ground_state": {"method": "r²SCAN", "program": "dft", "energy_above_hull_meV_per_atom": 90, "magnetic_order": "antiferromagnetic", "kind_of_order_is_decided_in_this_method": false}, "notes_on_the_results": {"notes": ["By Löwdin's projections, In's p orbital along the axis of Vzz holds 0.95 electrons, and the two across it 0.95 each on average. These counts move charge from anions to cations, so they compare only between sites with like neighbours, and to about 0.03 electron. In our tests an imbalance of under 0.2 electron followed the gradient poorly.", "At Ca and Y, a coarser mesh of k-points may change the gradient by up to a quarter, or by 0.04 × 10²¹ V/m² where it is small.", "The remaining notes are on the crystal's structure and ground state.", "The magnetic order is undecided, since the lowest states are too close to rank with confidence. DFT often gives a metal weak moments that the real one lacks, so this one's may not be real."]}, "run_times": {"this_property": ["r²SCAN single point with electric field gradients, 2 runs (8 atoms, spin-polarised): 20 s (810 k-points) and 36 s (1,690 k-points) on 16 vCPUs (AMD EPYC).", "r²SCAN single point (8 atoms, 968 k-points, spin-polarised): 33 s on 16 vCPUs (AMD EPYC).", "Together these used 24 vCPU-minutes."]}}